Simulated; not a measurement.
{"title": "Diffusion of Be through IrO₂, by Ir vacancies", "series": ["Be in conducting borides, oxides and phosphides, on a metal's site", "Guests in IrO₂, on the Ir site"], "method": "Plane-wave PAW DFT in our DFT code, in a neutral periodic cell of the ideal crystal, of fixed size, at 0 K, with no zero-point energy or spin–orbit coupling. The learned potential PET-MAD-S 1.6 proposed starting structures, and gives none of the values. r²SCAN relaxed them with quicker settings: a 2×2×2 k-mesh, a smearing of 0.2 eV, coarser grids, larger cores for a host's late metals, and plane waves that fade out around 390 eV. r²SCAN's energies are single points at those structures, on a 5×5×5 mesh (interpolated from a coarser one) with that cutoff at 570 eV and a search for lower electronic and magnetic states, and are extrapolated from a smearing of 0.1 eV to none. PBEsol, RPBE and optB86b-vdW gave single points on the coarse mesh, with spin only where r²SCAN has moments and with those structures stretched to each one's own lattice, and take r²SCAN's correction for the mesh.", "search": "The potential found 33 forms and tried 190 paths between them. r²SCAN then made 27 relaxations, screened the saddles that could matter by single points, and made 19 climbing-image elastic bands, from bent starts. No saddle's vibrations were calculated. The search allows one vacancy, within 5.7 Å of the guest, and at most one host atom on a wrong site, so it leaves out clusters of vacancies. This is diffusion through the perfect lattice, while in a real film grain boundaries are often much faster.", "definitions": "The migration barrier is the highest saddle of the lowest path found on which the guest can travel without end, over the defect's lowest form. The pair has to travel as a whole, so the vacancy must also get round the guest, or leave it and come back. A binding energy is positive where the two attract. The activation energies are the highest saddle over the lone guest on its site, with and without the cost of making the vacancy, and hold at low temperature while few guests are paired. But where a vacancy costs less than the binding energy, most guests on these sites are paired in equilibrium, so the one with equilibrium vacancies counts from the pair, and equals the migration barrier. Clusters aren't allowed for. A guest that prefers another sort of site has to pay that difference too. A removed host atom goes to a reservoir at either of two limits. Each is where the host meets that pure element (face-centred cubic Ir; O₂ gas) or, if that comes first, where the other element's vacancies cost nothing. Each method has its own limits, which are named as in r²SCAN. These are outer bounds, which ignore antisites, the host's other compounds and any that the guest would form. A relaxation volume is by how much the defect would swell the crystal at a fixed shape (which the bulk modulus also assumes), and directions are on the conventional cell's three axes.", "known_errors": "Against measurements, the main method's activation energies with equilibrium vacancies, taken at a pure element's chemical potential or midway between the two and not at these records' narrower limits, were 51% off on average (2.25 eV, and at worst 101% too high, for Mo in MoSi₂) for 10 cases in TiC, ZrC, NbC, NiAl, MoSi₂, TiSi₂, CoSi₂ and TiN, and 9 were too high. That misses our mark for the values. The other functionals erred alike. The cell's size and the search's limits explain a part. The rest, which wasn't tested, is probably that real samples are off stoichiometry, and diffuse by clusters of defects or along boundaries. So diffusion in a real film may be many decades faster. The barrier wasn't checked apart from the other terms. In tests, a final mesh 1.6 times as dense moved 9 barriers by 0.01 eV on average (0.4% of their size, and 0.03 eV at most), and 21 vacancies' formation energies by 0.03 eV on average (1.4% of their size, and 0.13 eV at most). Cells of twice the size moved 14 barriers by 0.09 eV on average (3.0% of their size, and 0.39 eV at most), and 12 vacancies' formation energies by 0.07 eV on average (2.3% of their size, and 0.29 eV at most). VASP in our DFT code's place moved 7 barriers by 0.01 eV on average (0.3% of their size, and 0.02 eV at most), and 4 vacancies' formation energies by 0.01 eV on average (0.3% of their size, and 0.02 eV at most). The search can miss a lower path or form. Of 53 routes that a test searched again, twice as hard and with other potentials, 4 ended with a saddle or a resting form over 0.1 eV lower, and 2 with one that much higher, by up to 23% of the barrier. Binding energies are less sure in proportion. The denser mesh moved 7 of them by 0.03 eV on average (9% of their size, and 0.06 eV at most), and the larger cells moved 10 by 0.04 eV (10%, and 0.14 eV at most).", "doubts": ["Some of these results are doubtful; see the notes after them."], "host": {"name": "IrO₂", "structure": "rutile", "space_group": "P4_2/mnm (136)", "r²SCAN lattice constants, Å": [4.488, 4.488, 3.161], "r²SCAN bulk modulus, GPa": 305, "supercell": "144 sites, at least 12.69 Å from their images", "formation energy, eV per atom": {"r²SCAN": -0.95, "PBEsol": -0.88, "RPBE": -0.61, "optB86b-vdW": -0.95}, "r²SCAN mean Bader charges, e": {"Ir": 1.86, "O": -0.93}, "r²SCAN chemical potentials, in eV from the pure elements'": {"Ir-rich": {"Ir": 0.0, "O": -1.43}, "O-rich": {"Ir": -2.86, "O": 0.0}}}, "values": {"migration barrier, eV": {"r²SCAN": 3.74, "PBEsol": 3.66, "RPBE": 3.22, "optB86b-vdW": 3.57}, "vacancy's formation energy, eV": {"against pure Ir": {"r²SCAN": 3.88, "PBEsol": 2.99, "RPBE": 2.2, "optB86b-vdW": 3.08}, "Ir-rich": {"r²SCAN": 3.88, "PBEsol": 2.99, "RPBE": 2.2, "optB86b-vdW": 3.08}, "O-rich": {"r²SCAN": 1.02, "PBEsol": 0.34, "RPBE": 0.38, "optB86b-vdW": 0.24}}, "activation energy with equilibrium vacancies, eV": {"Ir-rich": {"r²SCAN": 7.61, "PBEsol": 6.66, "RPBE": 5.4, "optB86b-vdW": 6.66}, "O-rich": {"r²SCAN": 4.76, "PBEsol": 4.01, "RPBE": 3.58, "optB86b-vdW": 3.82}}, "binding energy of the lowest pair, eV": {"r²SCAN": 0.01, "PBEsol": -0.01, "RPBE": 0.02, "optB86b-vdW": -0.01}, "activation energy at a fixed concentration of vacancies, eV": {"r²SCAN": 3.74, "PBEsol": 3.68, "RPBE": 3.2, "optB86b-vdW": 3.58}, "r²SCAN binding energy of a pair 5.71 Å apart, partly with the quicker settings, eV": -0.01, "the path's highest hop that moves the guest": {"in which": "an atom of Ir moves 2.36 Å", "its top over the lowest pair, eV": {"r²SCAN": 3.74, "PBEsol": 3.77, "RPBE": 3.22, "optB86b-vdW": 3.66}}, "directions": "That barrier is for travel along [1 -1 0] or any equivalent. A vacancy that goes further than 5.7 Å from the guest wasn't tried, and might open more directions at that barrier.", "migration barrier in all three dimensions (an upper bound), eV": {"r²SCAN": 4.19, "PBEsol": 4.13, "RPBE": 3.56, "optB86b-vdW": 3.97}, "agreement": "r²SCAN, PBEsol, RPBE and optB86b-vdW put the migration barrier from 3.22 to 3.74 eV, a spread of 14% of r²SCAN's value."}, "rates": {"about": "Each is log₁₀ of a rate in s⁻¹, as ν exp(−E/kT) with that functional's energy. ν is 4.1 THz, the frequency in a sine-shaped well of the limiting hop's r²SCAN height, length and mass. That leaves out the entropy and the number of equivalent hops, which can add two or more decades, and an error of 0.1 eV is 0.75 decades at 400 °C.", "one pair's passages over the highest saddle": {"100 °C": {"r²SCAN": -37.9, "PBEsol": -36.9, "RPBE": -30.8, "optB86b-vdW": -35.6}, "400 °C": {"r²SCAN": -15.4, "PBEsol": -14.8, "RPBE": -11.5, "optB86b-vdW": -14.1}, "800 °C": {"r²SCAN": -5.0, "PBEsol": -4.6, "RPBE": -2.5, "optB86b-vdW": -4.2}}}, "the lowest form, in r²SCAN": {"form": "The guest is on a site of Ir, 0.44 Å from its centre. Empty site: Ir (5.9 Å from the guest).", "guest's nearest atoms' distances, Å": {"O": [1.65, 1.71, 1.72]}, "guest's Bader charge, e": 1.79, "guest's Bader volume, Å³": 1.7, "guest's moment, μB": 0.0, "relaxation volume, Å³": -10.1, "atoms around the guest (x y z from it, Å)": "O -1.36 -0.94 0.01; O 0.80 -0.43 -1.45; O 0.79 -0.42 1.47; O -0.89 1.29 -1.53; O -0.91 1.29 1.57; O 1.39 1.82 0.01; O 1.37 -2.68 0.00; Ir -0.03 0.45 -3.06; Ir -0.03 0.45 3.09; O 3.09 -0.95 0.01; Ir 2.21 -1.79 -1.56; Ir 2.20 -1.79 1.58; Ir -2.25 -1.80 -1.55; Ir -2.25 -1.81 1.58"}, "the highest saddle, in r²SCAN": {"on a hop in which": "an atom of Ir moves 2.36 Å", "that atom's nearest atoms' distances, Å": {"O": [1.8, 1.84, 1.98, 2.03, 2.31]}, "guest's nearest atoms' distances, Å": {"O": [1.56, 1.63, 1.66]}, "guest's Bader charge, e": 1.77, "guest's Bader volume, Å³": 1.6, "guest's moment, μB": 0.0, "relaxation volume, Å³": -4.3, "atoms around the guest (x y z from it, Å)": "O -1.44 -0.62 -0.03; O 0.73 -0.13 1.45; O 0.72 -0.12 -1.49; O 1.22 2.11 0.19; O -0.96 1.63 1.56; O -0.89 1.73 -1.60; O 1.31 -2.33 -0.02; Ir 2.17 -1.46 1.56; Ir 2.16 -1.46 -1.60; O 3.05 -0.62 -0.03; Ir -2.34 -1.45 1.55; Ir -0.10 0.80 3.06; Ir -2.33 -1.47 -1.60; Ir -0.10 0.75 -3.13; Ir 0.56 3.04 -1.25; O -0.96 -2.84 1.55; O -0.96 -2.86 -1.61; O -1.48 -0.59 3.11"}, "path": {"about": "Energies here are r²SCAN's with the quicker settings, over form A, which is the lowest with the final ones. These hops can be repeated without end, and each round advances the guest by 3.17 Å along [1 -1 0] on average.", "forms": {"A": {"energy, eV": 0.0, "form": "The guest is on a site of Ir, 0.44 Å from its centre. Empty site: Ir (5.9 Å from the guest)."}, "B": {"energy, eV": 0.03, "form": "The guest is on a site of Ir, 0.46 Å from its centre. Empty site: Ir (4.0 Å from the guest)."}, "C": {"energy, eV": 0.85, "form": "The guest lies off the sites, 1.73 Å from the nearest. Empty sites: Ir (2.3 Å from the guest), Ir (2.3 Å from the guest)."}, "D": {"energy, eV": 2.36, "form": "The guest is on a site of Ir, 0.51 Å from its centre. Empty or shared sites: Ir (3.9 Å from the guest), Ir (5.0 Å from the guest). An atom of Ir (4.1 Å from the guest) lies off the sites, 1.84 Å from an atom of O."}, "E": {"energy, eV": 0.49, "form": "The guest is on a site of Ir, 0.36 Å from its centre. Empty site: Ir (3.4 Å from the guest)."}}, "hops": [{"from": "B", "to": "C", "in which": "the guest moves 1.88 Å", "top, eV": 0.91}, {"from": "C", "to": "B", "in which": "the guest moves 1.88 Å", "top, eV": 0.91}, {"from": "B", "to": "D", "in which": "an atom of Ir moves 2.36 Å", "top, eV": 3.82}, {"from": "D", "to": "E", "in which": "an atom of Ir moves 1.26 Å", "top, eV": 3.12}, {"from": "E", "to": "E", "in which": "the guest moves 0.57 Å", "top, eV": 0.5}, {"from": "E", "to": "D", "in which": "an atom of Ir moves 1.26 Å", "top, eV": 3.12}, {"from": "D", "to": "B", "in which": "an atom of Ir moves 2.36 Å", "top, eV": 3.82}]}, "notes_on_the_results": {"doubts": ["The final run for the highest saddle fell 0.09 eV into another electronic or magnetic state, and the atoms weren't relaxed again.", "The final run for another saddle fell 0.11 eV into another electronic or magnetic state, and the atoms weren't relaxed again.", "The search stopped with hops still untried that might give a lower path."]}, "run_times": ["r²SCAN relaxation of the perfect supercell, in our DFT code (144 atoms): 59 s on 16 vCPUs (AMD EPYC).", "r²SCAN single points at the full cutoff, on the fine mesh with a search for lower electronic states, and on the coarse mesh, in our DFT code, 2 runs (143 to 144 atoms): 539 to 2,387 s each on 32 vCPUs (AMD EPYC).", "single points in PBEsol, RPBE, optB86b-vdW, in our DFT code, 2 runs (143 to 144 atoms): 159 to 240 s each on 8 vCPUs (AMD EPYC).", "relaxations of a reference crystal or molecule in each functional, in our DFT code, 8 runs (1 to 6 atoms): 8 to 46 s each on 8 vCPUs (AMD EPYC).", "a search for forms and paths with the learned potential PET-MAD-S 1.6, which only proposes structures (143 atoms): 8,005 s on 8 vCPUs (AMD EPYC).", "a stretch of the search for the lowest path, which is many r²SCAN relaxations and elastic bands, in our DFT code (143 atoms): 761 s on one H100.", "r²SCAN single points at the full cutoff, on the fine mesh with a search for lower electronic states, and on the coarse mesh, in our DFT code, 7 runs (143 to 144 atoms): 65 to 237 s each on one H100.", "single points in PBEsol, RPBE, optB86b-vdW, in our DFT code, 2 runs (143 to 144 atoms): 11 to 213 s each on one H100.", "a search for single sites' forms with the learned potential PET-MAD-S 1.6, which only proposes structures, 2 runs (143 to 144 atoms): 230 to 1,328 s each on 4 vCPUs (AMD EPYC, Intel Xeon).", "r²SCAN relaxations of one site, in our DFT code, 2 runs (143 to 144 atoms): 71 to 135 s each on 8 vCPUs (AMD EPYC, AMD EPYC 9755)."]}